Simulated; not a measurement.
{"material": "amorphous Hf₇₅Lu₂₅ oxide", "family": "amorphous high-κ oxides", "design": {"base": "Hf", "second": "Lu", "second_percent": 25, "third": null, "third_percent": 0, "fourth": null, "fourth_percent": 0, "nitrogen": 0}, "nominal_atomic_percent": {"Hf": 26.09, "Lu": 8.7, "O": 65.22}, "method": "One cell of this glass, which learned potentials quenched from the melt and DFT then relaxed. One cell's values scatter about the glass's. Springs kept the hot anions from pairing. So fast a quench leaves more disorder than a real glass has, and the composition may really crystallise or unmix. VASP then calculated the cells in r²SCAN+rVV10 at one k-point, without spin. A cell counts as relaxed if no force is over 0.15 eV/Å. A learned potential proposes how the ions follow a strain or a field, and directions in which it slides are pinned. That can leave one cell's modulus a fifth too high. The moduli are Voigt's averages, an upper bound. Neighbours are counted within 1.32 times the cation's usual distance to its three nearest anions, and their means are over the cations. The mean bond length averages each kind of bond's median. The formation energy is from the elements' crystals and molecules, whose runs had their own cutoff and k-meshes, with no correction. The electrons' responses are plain r²SCAN's. The spectrum is of independent electrons on a finer mesh, with the empty bands raised by HSE06's shift. Tauc's line is fitted where α is 30,000 to 200,000 per cm, and no gap is given where it ends well below the cells' lowest transitions. The index is at 633 nm, from ε∞ in a finite field, with that spectrum's dispersion.", "check_against_measurements": {"summary": "Against measurements on dense films and bulk glasses of oxides and oxynitrides, this method's mean error, and its root-mean-square error in a change, were: density 1% low and 5% (45 cases); Young's modulus 18% low and 21% (29 cases); index 1% high and 3% (34 cases); dielectric constant κ 3% low and 37% (76 cases); Tauc gap 13% low and 23% (31 cases, and 1 with no value). Over amorphous materials of all sorts, they were 1% high and 2% for 50 bond lengths, and 1% high and 13% for 53 coordination numbers. No formation energy or thermal conductivity was compared.", "properties": {"density": {"bar": "met", "least_change_taken_as_resolved": "12%"}, "Young's modulus": {"bar": "missed, with an error in a change of 21% (23% among films), against a bar of 11% and 64% for predicting no change", "least_change_taken_as_resolved": "26%"}, "refractive index": {"bar": "missed, with an error in a change of 4.1% among films, against a bar of 3.5% and 19% for predicting no change", "least_change_taken_as_resolved": "7%"}, "dielectric constant κ": {"bar": "missed, with an error in a change of 37% (45% among films), against a bar of 15% and 90% for predicting no change", "least_change_taken_as_resolved": "57%"}, "Tauc gap": {"bar": "missed, with an error in a change of 23%, against a bar of 9% and 39% for predicting no change", "least_change_taken_as_resolved": "26%"}, "mean bond length": {"bar": "missed, with an error in a change of 2.7% among films, against a bar of 2% and 22% for predicting no change", "least_change_taken_as_resolved": "4%"}, "mean coordination number": {"bar": "missed, with an error in a change of 13% (15% among films), against a bar of 10% and 69% for predicting no change", "least_change_taken_as_resolved": "17%"}}}, "atoms_in_the_cell": {"Hf": 26, "Lu": 8, "O": 64}, "density_g_per_cm3": 9.634, "youngs_modulus_gpa": 153.716, "mean_coordination": 6.353, "mean_bond_length_angstrom": 2.137, "formation_energy_ev_per_atom": -3.752, "bulk_modulus_gpa": 127.722, "shear_modulus_gpa": 59.148, "failures": [], "structure_from_the_learned_potential": {"cubic_cell_side_angstrom": 10.753, "positions_angstrom": {"Hf": [[10.698, 10.564, 9.19], [8.73, 6.652, 3.164], [3.978, 4.85, 1.49], [9.163, 8.811, 0.788], [2.211, 8.522, 0.19], [2.988, 2.489, 3.57], [5.863, 7.264, 1.055], [4.49, 10.746, 1.135], [0.044, 6.09, 9.488], [5.474, 2.304, 9.791], [7.762, 7.252, 9.024], [6.227, 2.291, 3.463], [9.011, 10.716, 3.731], [7.245, 5.128, 6.054], [5.444, 8.03, 6.972], [0.75, 5.902, 2.383], [9.55, 3.125, 4.345], [0.738, 0.552, 1.758], [1.864, 8.857, 3.68], [1.528, 4.788, 6.52], [4.189, 5.547, 4.535], [10.171, 7.94, 5.901], [9.317, 3.284, 8.628], [4.249, 2.96, 6.855], [4.31, 5.42, 9.251], [8.219, 1.365, 0.412]], "Lu": [[0.599, 1.066, 6.223], [3.964, 0.034, 5.592], [8.065, 9.954, 7.072], [1.228, 3.193, 10.64], [6.06, 8.95, 3.893], [3.467, 0.077, 8.746], [7.599, 4.456, 0.409], [2.208, 7.949, 7.508]], "O": [[8.552, 6.386, 5.146], [7.505, 2.62, 9.579], [4.713, 3.803, 3.188], [5.395, 9.072, 1.849], [9.931, 7.116, 1.595], [7.024, 0.406, 3.589], [0.413, 4.23, 8.631], [1.797, 7.073, 9.602], [5.462, 3.886, 0.444], [0.223, 9.97, 3.309], [8.474, 3.907, 6.946], [6.252, 0.756, 0.272], [1.722, 9.562, 8.943], [8.777, 7.947, 7.349], [1.827, 2.312, 1.911], [9.275, 1.218, 5.328], [9.2, 0.004, 1.601], [5.299, 3.859, 8.454], [3.797, 9.21, 4.183], [5.104, 1.368, 8.002], [9.615, 2.881, 10.743], [0.851, 1.087, 10.527], [1.306, 8.862, 5.673], [8.853, 9.288, 5.136], [7.385, 8.231, 0.086], [8.055, 8.543, 2.772], [2.169, 0.925, 4.504], [5.324, 4.496, 5.838], [6.625, 8.858, 8.342], [4.072, 6.604, 0.301], [4.482, 1.328, 2.658], [2.62, 6.284, 5.565], [8.818, 5.3, 9.459], [6.663, 6.344, 7.504], [0.459, 6.517, 7.228], [7.29, 5.958, 1.931], [3.896, 9.413, 10.405], [3.784, 1.38, 10.46], [4.906, 1.916, 5.154], [3.836, 9.354, 7.19], [8.811, 10.517, 9.843], [2.4, 4.778, 2.836], [10.168, 1.77, 3.037], [3.034, 4.328, 10.491], [9.914, 4.8, 3.147], [0.299, 3.344, 5.683], [1.966, 7.551, 2.056], [2.914, 3.724, 5.261], [10.383, 1.634, 8.17], [2.482, 10.162, 1.845], [9.692, 7.787, 9.747], [0.117, 7.182, 4.028], [4.043, 6.922, 7.992], [6.109, 9.718, 5.881], [0.528, 5.184, 0.503], [2.673, 1.348, 7.094], [4.763, 6.358, 2.697], [10.346, 10.022, 7.245], [2.959, 4.367, 7.778], [7.547, 3.563, 4.444], [0.379, 9.472, 0.425], [7.469, 2.655, 1.827], [6.291, 6.084, 10.073], [5.592, 7.054, 5.114]]}}, "structure_relaxed_by_dft": {"cubic_cell_side_angstrom": 10.678, "positions_angstrom": {"Hf": [[10.62, 10.405, 9.145], [8.683, 6.61, 3.171], [3.937, 4.813, 1.474], [9.123, 8.75, 0.816], [2.25, 8.397, 0.184], [2.935, 2.506, 3.538], [5.802, 7.227, 1.041], [4.461, 10.672, 1.138], [0.05, 6.048, 9.385], [5.433, 2.309, 9.741], [7.715, 7.227, 8.981], [6.172, 2.291, 3.417], [8.934, 10.653, 3.698], [7.164, 5.134, 5.994], [5.441, 7.991, 6.93], [0.725, 5.821, 2.37], [9.422, 3.102, 4.429], [0.741, 0.54, 1.776], [1.853, 8.767, 3.646], [1.485, 4.734, 6.492], [4.136, 5.521, 4.499], [10.067, 7.93, 5.882], [9.239, 3.244, 8.503], [4.224, 2.955, 6.814], [4.27, 5.407, 9.173], [8.184, 1.358, 0.374]], "Lu": [[0.595, 0.963, 6.143], [3.943, 0.041, 5.523], [7.983, 9.992, 7.066], [1.211, 3.138, 10.505], [6.073, 8.886, 3.881], [3.436, 0.084, 8.683], [7.601, 4.443, 0.436], [2.203, 7.874, 7.404]], "O": [[8.516, 6.382, 5.151], [7.465, 2.547, 9.425], [4.672, 3.792, 3.177], [5.392, 9.03, 1.851], [9.854, 7.011, 1.566], [6.948, 0.401, 3.532], [0.422, 4.179, 8.512], [1.828, 6.966, 9.49], [5.46, 3.862, 0.473], [0.192, 9.865, 3.281], [8.491, 3.878, 6.766], [6.211, 0.771, 0.288], [1.724, 9.45, 8.894], [8.651, 7.935, 7.305], [1.789, 2.324, 1.876], [9.116, 1.192, 5.371], [9.176, 0.045, 1.578], [5.285, 3.849, 8.399], [3.796, 9.094, 4.144], [5.071, 1.361, 7.943], [9.54, 2.912, 10.638], [0.821, 1.03, 10.458], [1.297, 8.874, 5.626], [8.734, 9.241, 5.108], [7.358, 8.168, 0.116], [8.075, 8.529, 2.752], [2.137, 0.889, 4.406], [5.251, 4.498, 5.825], [6.544, 8.836, 8.338], [3.988, 6.584, 0.289], [4.42, 1.339, 2.643], [2.566, 6.278, 5.525], [8.755, 5.268, 9.339], [6.622, 6.294, 7.486], [0.409, 6.476, 7.179], [7.23, 5.944, 1.95], [3.919, 9.327, 10.328], [3.737, 1.383, 10.398], [4.895, 1.929, 5.123], [3.82, 9.297, 7.127], [8.722, 10.404, 9.771], [2.394, 4.735, 2.859], [10.093, 1.752, 3.117], [3.039, 4.262, 10.408], [9.825, 4.749, 3.184], [0.327, 3.267, 5.659], [1.958, 7.447, 2.039], [2.886, 3.714, 5.238], [10.276, 1.563, 8.112], [2.48, 10.057, 1.832], [9.667, 7.761, 9.663], [0.119, 7.144, 4.002], [4.039, 6.877, 7.889], [6.061, 9.7, 5.855], [0.545, 5.134, 0.484], [2.627, 1.35, 7.029], [4.725, 6.329, 2.666], [10.275, 9.875, 7.189], [2.942, 4.364, 7.737], [7.421, 3.597, 4.397], [0.404, 9.355, 0.446], [7.454, 2.643, 1.806], [6.231, 6.054, 10.014], [5.641, 6.973, 5.078]]}}, "run_times": ["melt and quench on the learned potential PET-MAD-S 1.6 (with VASP's single points, to correct its pressure), 6 runs (98 to 103 atoms): 3,678 to 25,086 s each on 4 vCPUs (AMD EPYC, Intel Xeon).", "r²SCAN+rVV10 relaxation in VASP, 6 runs (98 to 103 atoms): 1,223 to 3,238 s each on 16 vCPUs (AMD EPYC).", "r²SCAN response to a field in VASP, 4 runs (98 to 103 atoms): 2,653 to 4,739 s each on 16 vCPUs (AMD EPYC).", "r²SCAN+rVV10 force constants in VASP, 4 runs (98 to 103 atoms): 686 to 1,700 s each on 16 vCPUs (AMD EPYC, Intel Xeon).", "r²SCAN+rVV10 elastic constants in VASP, 6 runs (98 to 103 atoms): 1,211 to 3,989 s each on 16 vCPUs (AMD EPYC, Intel Xeon).", "HSE06 levels in VASP, 4 runs (98 to 103 atoms): 312 to 524 s each on 16 vCPUs (AMD EPYC, Intel Xeon).", "r²SCAN optical spectrum in VASP, 4 runs (98 to 103 atoms): 653 to 1,371 s each on 16 vCPUs (AMD EPYC, Intel Xeon)."]}